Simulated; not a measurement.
{"formula": "Sn4PTe2Se", "space_group": "P2/m", "property": "optical response and colour of a metal", "method": {"name": "r²SCAN+rVV10", "program": "dft", "known_error": "In our tests on 21 metals, its reflectance near 633 nm missed the measured one by 4 percentage points in the median, but by 19 to 28 in copper, TiN and AuAl₂, and in an earlier test by 38 in VN."}, "notes": ["The spectrum is that of independent particles, without local fields or spin–orbit coupling. The free electrons' damping isn't calculated, but taken as 0.1 eV. The transitions between bands are smeared by 0.1 eV, and their lifetimes, which would smooth peaks and dips, are left out.", "A reflectance is a flat surface's at normal incidence, and the colour is that of its mirror reflection in daylight. They and ε are means over polarisations. The film is free-standing and has that mean ε, and the sunlight is AM1.5G. The sphere is far smaller than the wavelength, and a value for a range is a mean over photon energy.", "The lowest plasmon is taken as the first energy at which ε₁ rises through zero with an ε₂ under 2, or under 5 if that zero is sharp. The strongest peak of energy loss can lie far higher. Over 8 eV ε₁ often grazes zero, so the plasmon can be many eV wide, and another zero could have counted. Its energy hasn't been tested against measurement."], "values": {"unscreened_plasma_energy_of_free_electrons_eV": 4.11, "least_unscreened_plasma_energy_over_polarisations_eV": 3.73, "polarisation_of_plasmon_and_onset": "in the direction in which the crystal conducts best", "lowest_plasmon_eV": 15.47, "interband_onset_eV": null, "reflectance_percent": {"450 nm": 70, "550 nm": 72, "633 nm": 72, "650 nm": 72}, "permittivity_at_633_nm": {"ε1": -14, "ε2": 53}, "interband_ε2": {"0.5 eV": 29, "0.75 eV": 9.0, "1 eV": 9.1, "1.25 eV": 28, "1.5 eV": 57, "2 eV": 49, "3 eV": 16, "5 eV": 3.6}, "plasmonic_quality_−ε1/ε2_at_633_nm": 0.27, "colour_CIELAB": {"L*": 88, "a*": 1, "b*": 2, "C*": 2}, "sunlight_absorbed_by_an_opaque_piece_percent": 34, "daylight_through_a_10_nm_film_percent": 10, "width_of_hyperbolic_range_eV": 0.0, "absorption_of_a_small_sphere_in_water_um2_per_um3": {"400 to 700 nm": 8.4, "700 to 1350 nm": 1.7}, "mean_interband_ε2_from_800_to_2500_nm": 23}, "structure": {"cell": {"a": 7.396, "b": 4.215, "c": 7.439, "beta": 109.1}, "sites": [["Sn", "2m", 0.2475, 0, 0.7735], ["Sn", "2n", 0.2297, 0.5, 0.2208], ["P", "1a", 0, 0, 0], ["Te", "1f", 0, 0.5, 0.5], ["Te", "1g", 0.5, 0, 0.5], ["Se", "1e", 0.5, 0.5, 0]], "relaxed_in": "r²SCAN+rVV10", "starting_structure": "a calculated one from the Alexandria database"}, "ground_state": {"method": "r²SCAN+rVV10", "program": "dft", "energy_above_hull_meV_per_atom": 63, "magnetic_order": "none"}, "notes_on_the_results": {"notes": ["The free electrons' plasma energy is 4.11 eV (4.3 along b, 4.2 at 52° from a and 3.7 at 33° from c). The plasmon is given for light polarised in the direction in which the crystal conducts best. That polarisation's ε₁ first rises through zero at 0.83 eV, but with an ε₂ of 11 that is too damped to count as a plasmon. The lowest zero that is sharp, or has little loss, is the plasmon at 15.47 eV.", "Up to 8 eV, the mean ε₂ of the transitions between bands has local peaks of 67 at 1.7 eV and 4.6 at 7.3 eV. For light polarised in the direction in which the crystal conducts best, the ε₂ of the transitions between bands is already over 1 at 0.3 eV, the lowest energy that is looked at, so no onset is given. A clear window, in which it stays under 1 just above the plasmon, is looked for only where the plasmon lies under 5 eV.", "At 633 nm, depending on the polarisation, the reflectance runs from 71 to 73%, a contrast of 2 points.", "Between 0.5 and 5 eV, a small sphere of it in water absorbs with its most prominent peak at 0.77 eV, where its cross-section for each volume is 6.0 μm² per μm³ and ε is 0.11 + 11i for the polarisation that absorbs most. By 5 eV that cross-section has risen further, to 144. The sphere's plasmon needs ε₁ near −3.5 and a small ε₂.", "From 0.75 eV to 0.82 eV, ε₁ is negative for one polarisation and positive for another. But to count as hyperbolic it has to be larger in size than ε₂ in both, and no such range is 0.05 eV wide. Within that stretch it comes nearest at 0.79 eV, where ε is −4.8 + 12i along b and 5.9 + 12i perpendicular to the ab plane."]}, "run_times": {"this_property": ["r²SCAN+rVV10 single point with independent-particle optics (8 atoms, 250 k-points, 116 bands, k·p interpolation between the k-points): 44 s on 16 vCPUs (Intel Xeon)."]}}